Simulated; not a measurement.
{"formula": "Mg14MnCu", "space_group": "P-6m2", "property": "relaxed structure and formation energy", "method": {"name": "r²SCAN", "program": "dft", "known_error": "On magnetic metals in our tests, it missed measured formation enthalpies by 0.08 eV per atom and volumes by 2% on average. Its competing phases and elements may have used any of our builds. Put on one zero, their energies agreed within 0.13 meV per atom in nine of ten, but about one magnetic run in fifty ended in another state."}, "notes": ["A learned potential took the relaxation's first steps, and DFT finished it. No distortion of lower symmetry was looked for, except any that an order of spins or orbitals brings, so the crystal may be unstable against one.", "The hull is built from a list of measured and predicted phases of these elements, in the same method. Most of those were relaxed by a learned potential and then loosely by DFT, which in a few left the potential's cell as it was.", "In our tests the cohesive energies of 22 transition metals missed by 0.4 eV per atom on average, and a compound carries its elements' errors in proportion.", "The states at the Fermi level are averaged over about 0.1 eV.", "A label such as Mg1 counts that element's sites, in the structure's order.", "The formation energy is relative to hcp Mg, antiferromagnetic δ-Mn (lower in r²SCAN than its usual form) and fcc Cu.", "The relaxed crystal is itself among the listed phases, one from the Materials Project.", "r²SCAN can give a metal moments that are too large, or that the real one lacks, and can choose the wrong order."], "values": {"formation_energy_eV_per_atom": 0.041, "energy_above_hull_meV_per_atom": 61, "cohesive_energy_eV_per_atom": 1.9, "band_gap_eV": 0.0, "states_at_fermi_level_per_eV_per_atom": 0.37, "unenhanced_sommerfeld_coefficient_mJ_per_K2_per_mol_of_atoms": 0.87, "density_g_per_cm3": 2.27, "volume_Å3_per_atom": 20.95, "magnetic_order": "ferromagnetic", "kind_of_order_is_decided_in_this_method": true, "net_moment_μB_per_formula_unit": 3.96, "dimensions_of_bonding": 3, "is_polar": false, "nearest_neighbours_Å": {"Mg–Cu": 3.0, "Mg–Mg": 3.01, "Mg–Mn": 3.07}, "neighbours": {"Mg1": "12 Mg (3 at 3.06, 3 at 3.08 and 6 at 3.12 Å) [anticuboctahedron]", "Mg2": "10 Mg at 3.06 to 3.15 Å and 2 Mn at 3.12 Å [anticuboctahedron]", "Mg3": "10 Mg at 3.06 to 3.14 Å and 2 Cu at 3.12 Å [anticuboctahedron]", "Mg4": "1 Cu at 3.00 Å, 10 Mg at 3.01 to 3.22 Å and 1 Mn at 3.07 Å [anticuboctahedron]", "Mn": "12 Mg (6 at 3.07 and 6 at 3.12 Å) [anticuboctahedron]", "Cu": "12 Mg (6 at 3.00 and 6 at 3.12 Å) [anticuboctahedron]"}, "lowest_mixture_of_other_formulas": [{"formula": "Mg", "share_of_atoms": 0.812}, {"formula": "Mg2Cu", "space_group": "Fddd", "share_of_atoms": 0.094, "formation_energy_eV_per_atom": -0.095, "structure_is_from": "the Materials Project"}, {"formula": "Mn2Cu", "space_group": "I4/mmm", "share_of_atoms": 0.094, "formation_energy_eV_per_atom": -0.118, "structure_is_from": "our own calculations"}], "energy_above_that_mixture_meV_per_atom": 61}, "structure": {"cell": {"a": 6.235, "c": 9.956}, "sites": [["Mg", "2g", 0, 0, 0.2473], ["Mg", "3j", 0.8318, 0.1682, 0], ["Mg", "3k", 0.8348, 0.1652, 0.5], ["Mg", "6n", 0.4943, 0.5057, 0.2543], ["Mn", "1c", "1/3", "2/3", 0], ["Cu", "1d", "1/3", "2/3", 0.5]], "relaxed_in": "r²SCAN", "before_relaxation": {"source": "a calculated one from the Alexandria database", "space_group": "P-6m2", "cell": {"a": 6.217, "c": 10.054}, "sites": [["Mg", "2g", 0, 0, 0.2475], ["Mg", "3j", 0.8322, 0.1678, 0], ["Mg", "3k", 0.8343, 0.1657, 0.5], ["Mg", "6n", 0.4943, 0.5057, 0.2519], ["Mn", "1c", "1/3", "2/3", 0], ["Cu", "1d", "1/3", "2/3", 0.5]]}}, "notes_on_the_results": {"notes": ["Another structure of this formula, one from the Materials Project in space group Amm2, lies 3 meV per atom above the crystal, which counts as a tie, and has nearly the same volume."]}, "run_times": {"relaxation_and_ground_state": ["The learned potential PET-OMat, first guess at the structure, which DFT may not use (16 atoms): 6 s on 4 vCPUs (AMD EPYC).", "r²SCAN single point, 2 runs (16 atoms, spin-polarised): 19 s (48 k-points) and 50 s (144 k-points, light settings) on 4 vCPUs (Intel Xeon).", "r²SCAN single point, 6 runs (spin-polarised): from 31 s (32 atoms, 72 k-points, light settings) to 2.6 min (32 atoms, 320 k-points) on 16 vCPUs, summing to 6.0 min.", "r²SCAN relaxation, 3 runs (spin-polarised): from 31 s (16 atoms, 144 k-points, 5 steps) to 2.9 min (32 atoms, 320 k-points, 4 steps) on 16 vCPUs, summing to 4.0 min.", "r²SCAN single point with band energies (16 atoms, 847 k-points, bands at 88 k-points, spin-polarised): 62 s on 16 vCPUs (Intel Xeon).", "Together these used 3.1 vCPU-hours."]}}